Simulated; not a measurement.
{"material": "amorphous Al₉₀Y₁₀", "nominal_atomic_percent": {"Al": 90.0, "Y": 10.0}, "how_its_cells_were_made": "The learned potential PET-MAD-S 1.6 cooled 6 melts of about 100 atoms (starting temperature 1500 to 1600 K) at 16 to 17 K/ps, with its pressure corrected to DFT's, to 45% of their starting temperature, and then to 300 K in a few ps. VASP, in r²SCAN at one k-point, without spin, then relaxed each glass's atoms and volume at 0 K. So fast a quench leaves more disorder than a real glass has, and the composition may really crystallise or unmix.", "cell": "Number 3 of 6. One cell's values scatter about the glass's.", "atoms_in_the_cell": {"Al": 90, "Y": 10}, "structure": {"method": "A learned potential's quench, relaxed in r²SCAN by VASP.", "cubic_cell_side_angstrom": 12.192, "positions_angstrom": {"Al": [[10.88, 1.07, 9.01], [0.73, 12.1, 6.69], [1.19, 4.31, 11.06], [2.87, 1.34, 11.65], [9.41, 3.48, 8.44], [1.27, 0.62, 9.51], [6.77, 0.38, 4.3], [7.62, 10.76, 11.39], [6.69, 5.55, 0.45], [9.79, 2.67, 11.1], [2.86, 10.87, 10.38], [8.45, 2.46, 3.78], [2.06, 10.26, 0.75], [6.57, 11.54, 1.77], [1.39, 0.84, 1.84], [4.54, 5.22, 2.27], [6.03, 2.95, 5.01], [9.18, 11.12, 1.66], [5.52, 1.15, 7.05], [0.1, 10.38, 10.84], [2.33, 2.26, 7.64], [11.79, 11.01, 1.35], [11.4, 4.39, 0.8], [2.11, 9.67, 6.86], [5.42, 6.06, 8.13], [6.64, 8.06, 11.09], [1.88, 1.65, 5.08], [6.66, 3.61, 7.97], [6.57, 8.18, 6.43], [8.69, 3.9, 1.19], [3.44, 3.43, 3.93], [6.85, 3.22, 11.14], [0.77, 6.0, 8.97], [12.08, 0.16, 4.04], [8.47, 6.97, 4.48], [4.93, 9.64, 2.8], [0.13, 8.67, 2.62], [10.72, 5.1, 10.22], [0.87, 5.87, 2.65], [8.08, 1.17, 0.33], [2.73, 5.91, 0.42], [4.67, 6.25, 10.64], [5.01, 10.09, 11.97], [3.93, 12.05, 1.57], [4.17, 0.86, 4.04], [8.19, 6.21, 7.47], [7.45, 5.56, 9.93], [7.15, 10.78, 7.45], [1.63, 7.74, 4.74], [3.08, 4.56, 9.05], [0.13, 7.71, 7.0], [5.45, 11.55, 9.5], [0.08, 3.36, 8.65], [8.07, 1.63, 6.36], [8.6, 4.27, 5.74], [5.57, 0.76, 11.7], [1.47, 8.6, 9.28], [3.03, 8.29, 11.39], [7.24, 4.95, 3.22], [9.84, 11.85, 7.0], [0.61, 3.17, 3.25], [9.43, 10.5, 9.33], [0.19, 1.89, 11.7], [2.49, 3.38, 1.33], [11.21, 6.97, 4.68], [4.23, 3.74, 11.55], [11.95, 9.82, 5.17], [4.96, 11.01, 5.72], [7.37, 9.95, 4.45], [9.11, 6.61, 11.82], [10.64, 7.91, 9.36], [11.83, 10.19, 8.1], [10.77, 5.44, 7.19], [7.74, 8.43, 8.87], [10.44, 4.51, 3.58], [3.3, 11.93, 7.83], [2.87, 6.86, 7.31], [9.87, 9.19, 3.48], [10.27, 6.8, 2.1], [2.66, 7.96, 2.2], [10.21, 12.17, 11.45], [4.59, 2.09, 9.41], [3.7, 5.99, 4.72], [4.19, 4.03, 6.65], [5.81, 7.31, 3.75], [9.95, 9.3, 11.83], [9.39, 12.05, 4.38], [4.13, 8.56, 5.42], [6.24, 5.52, 5.73], [4.95, 7.54, 0.98]], "Y": [[9.52, 8.82, 6.58], [2.33, 10.65, 3.85], [1.22, 4.81, 5.82], [0.1, 7.2, 11.9], [7.85, 1.03, 9.32], [7.61, 8.54, 1.61], [4.56, 8.94, 8.69], [10.97, 2.37, 5.9], [5.88, 2.47, 2.0], [10.56, 1.61, 1.9]]}}, "density": {"method": "The volume that VASP's r²SCAN gave after the learned potential's quench.", "known_error": "Against 31 measured amorphous metals it was 3% high on average, and its root-mean-square error in a change was 9%.", "g_per_cm3": 3.04}, "resistivity": {"method": "Calculated by the Kubo–Greenwood formula, in r²SCAN without spin, by our plane-wave PAW DFT code, at 500 eV on a shifted 3×3×3 mesh. The formula's delta function is broadened to a half-width of 0.1 eV at 1/e of its height. The conductivity is averaged over the axes. The structure is VASP's relaxed one, with no thermal motion, so the temperature enters only by the Fermi function. Spin–orbit coupling, localisation beyond the cell, and a real sample's impurities, voids and surfaces are left out.", "known_error": "It narrowly missed our bar on 93 measured amorphous metals with under 40% of Mn, Fe and Co. It was about 10% low on average, and the root-mean-square error of the logarithm was 26% (32% among films), against 53% for one constant. By a split made afterwards, the 71 that are based on transition metals give 21% against 28%, with 83% of clearly different pairs in the right order, where our bar is 85%. All ten that measure over 300 µΩ cm came out at 0.4 to 0.7 of that. Only one of the 93 held nitrogen, and none was a boride or phosphide of an early transition metal.", "cautions": ["Some of these results are doubtful; see the notes after them."], "at_300_k_microohm_cm": 59.6, "at_other_broadenings_microohm_cm": {"0.05 eV": 60.2, "0.2 eV": 61.4, "0.4 eV": 62.6}, "notes_on_the_results": {"cautions": ["In this cell, the program found no broadening at which the conductivity is level at 300 K.", "Among the 16 checked alloys that were calculated at under 100 µΩ cm, one constant did nearly as well as this method (27% against 24%), and so good a conductor can need a larger cell."]}}, "density_of_states": {"method": "Our sums over the same levels, in r²SCAN without spin, by our plane-wave PAW DFT code, each broadened by exp(−x²/s²) with s = 0.15 eV, and counting both spins.", "known_error": "It wasn't checked against measurements. A measured Sommerfeld coefficient is larger than the bare one, by the electrons' coupling to vibrations and spins.", "at_the_fermi_level_per_ev_and_atom": 0.4}, "run_times": ["r²SCAN ground state and Kubo–Greenwood sums in our DFT code (100 atoms): 75 s on 16 vCPUs (AMD EPYC)."]}